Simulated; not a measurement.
{"formula": "C4H14O6P2Sn", "space_group": "P2_1/c", "property": "effective masses", "method": {"name": "r²SCAN+rVV10 without spin–orbit coupling or phonons, as the bare bands' conductivity masses, averaged over each edge's carriers at 300 K", "program": "The DFT code and BoltzTraP2 26.3.1", "known_error": "We have no test on bands as narrow as its holes', whose masses depend strongly on the functional, and whose real carriers often hop as small polarons, while in our tests the electrons' masses of 12 semiconductors were 8% off HSE06's."}, "notes": ["A carrier's mass is the harmonic mean over directions.", "The distance to the next band is the least at one k-point, among the states within 0.1 eV of the edge.", "Values are capped at 50 mₑ. A heavier mass is only rough, and the interpolation's noise can make it far too light.", "Coordinates of k are in the reciprocal axes of the conventional cell.", "The remaining notes are on the crystal's structure and ground state.", "The gap in r²SCAN+rVV10 is typically 20 to 30% too narrow, by our tests."], "structure": {"cell": {"a": 5.157, "b": 16.126, "c": 7.79, "beta": 127.22}, "sites": [["Sn", "2a", 0, 0, 0], ["H", "4e", 0.1258, 0.209, 0.7978], ["H", "4e", 0.1425, 0.6065, 0.0237], ["H", "4e", 0.2829, 0.1904, 0.3112], ["H", "4e", 0.2486, 0.2243, 0.5151], ["H", "4e", 0.255, 0.6489, 0.6775], ["H", "4e", 0.4393, 0.5708, 0.883], ["H", "4e", 0.4399, 0.0823, 0.7866], ["C", "4e", 0.1389, 0.2266, 0.3439], ["C", "4e", 0.3565, 0.5866, 0.7211], ["P", "4e", 0.2527, 0.6046, 0.2384], ["O", "4e", 0.0454, 0.5416, 0.2479], ["O", "4e", 0.1914, 0.6959, 0.2835], ["O", "4e", 0.3831, 0.0942, 0.1109]], "relaxed_in": "r²SCAN+rVV10", "starting_structure": "a measured one from the Crystallography Open Database"}, "values": {"electron_mass_mₑ": 1.8, "electron_masses_by_direction_mₑ": {"at 10° from the normal to the bc plane": 1.2, "at 10° from c": 1.8, "along b": 3.3}, "electron_density_of_states_mass_mₑ": 2.8, "effective_density_of_conduction_states_at_300_K_per_cm3": 1.2e+20, "conduction_bottom_at": "near k = (0.44, 0, −0.49)", "distance_to_the_next_conduction_band_eV": 0.0, "hole_mass_mₑ": 6.7, "hole_masses_by_direction_mₑ": {"at 2° from a": 2.7, "at 2° from the normal to the ab plane": 16, "along b": "over 50"}, "hole_density_of_states_mass_mₑ": 9.2, "effective_density_of_valence_states_at_300_K_per_cm3": 7.1e+20, "valence_top_at": "zone-boundary point k = (0, 0.5, 0.5)", "distance_to_the_next_valence_band_eV": 0.0}, "ground_state": {"method": "r²SCAN+rVV10", "program": "dft", "energy_above_hull_meV_per_atom": 133, "magnetic_order": "none"}, "notes_on_the_results": {"notes": ["Holes, whose edge lies at the zone-boundary point k = (0, 0.5, 0.5): 2.68 mₑ at 2° from a, 16.3 at 2° from the normal to the ab plane and 71 along b, with a harmonic mean of 6.69. Their density-of-states mass, with all bands and valleys, is 9.25 mₑ. Two bands meet at the edge.", "The remaining notes are on the crystal's structure and ground state.", "Its volume ends 7% smaller than in the measured structure from which it began. The calculation leaves out thermal and zero-point expansion."]}, "run_times": {"this_property": ["r²SCAN+rVV10 single point with band energies, 7 runs (54 atoms, 18 k-points): from 9 s (bands at 2 k-points) to 72 s (bands at 320 k-points) on 16 vCPUs (AMD EPYC), summing to 5.0 min.", "BoltzTraP2, band interpolation and Boltzmann transport (54 atoms, 8 bands, 607 irreducible k-points): 17 s on 4 vCPUs (AMD EPYC).", "Together these used 80 vCPU-minutes."]}}